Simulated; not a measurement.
{"material": "amorphous Si₂₄Ta₁₉Al₆Te₅₁ oxide", "family": "optical oxide films and glasses", "design": {"base": "Te", "second": "Ta", "second_percent": 19, "third": "Si", "third_percent": 24, "fourth": "Al", "fourth_percent": 6}, "nominal_atomic_percent": {"Al": 1.96, "O": 67.37, "Si": 7.83, "Ta": 6.2, "Te": 16.64}, "method": "One cell of this glass, which learned potentials quenched from the melt and DFT then relaxed. One cell's values scatter about the glass's. Springs kept the hot anions from pairing. So fast a quench leaves more disorder than a real glass has, and the composition may really crystallise or unmix. VASP then calculated the cells in r²SCAN+rVV10 at one k-point, without spin. A cell counts as relaxed if no force is over 0.15 eV/Å. A learned potential proposes how the ions follow a strain or a field, and directions in which it slides are pinned. That can leave one cell's modulus a fifth too high. The moduli are Voigt's averages, an upper bound. Neighbours are counted within 1.32 times the cation's usual distance to its three nearest anions, and their means are over the cations. The mean bond length averages each kind of bond's median. The formation energy is from the elements' crystals and molecules, whose runs had their own cutoff and k-meshes, with no correction. The electrons' responses are plain r²SCAN's. The spectrum is of independent electrons on a finer mesh, with the empty bands raised by HSE06's shift. Tauc's line is fitted where α is 30,000 to 200,000 per cm, and no gap is given where it ends well below the cells' lowest transitions. The index is at 633 nm, from ε∞ in a finite field, with that spectrum's dispersion.", "check_against_measurements": {"summary": "Against measurements on dense films and bulk glasses of oxides and oxynitrides, this method's mean error, and its root-mean-square error in a change, were: density 1% low and 5% (45 cases); Young's modulus 18% low and 21% (29 cases); index 1% high and 3% (34 cases); dielectric constant κ 3% low and 37% (76 cases); Tauc gap 13% low and 23% (31 cases, and 1 with no value). Over amorphous materials of all sorts, they were 1% high and 2% for 50 bond lengths, and 1% high and 13% for 53 coordination numbers. No formation energy or thermal conductivity was compared.", "properties": {"density": {"bar": "met", "least_change_taken_as_resolved": "12%"}, "Young's modulus": {"bar": "missed, with an error in a change of 21% (23% among films), against a bar of 11% and 64% for predicting no change", "least_change_taken_as_resolved": "26%"}, "refractive index": {"bar": "missed, with an error in a change of 4.1% among films, against a bar of 3.5% and 19% for predicting no change", "least_change_taken_as_resolved": "7%"}, "dielectric constant κ": {"bar": "missed, with an error in a change of 37% (45% among films), against a bar of 15% and 90% for predicting no change", "least_change_taken_as_resolved": "57%"}, "Tauc gap": {"bar": "missed, with an error in a change of 23%, against a bar of 9% and 39% for predicting no change", "least_change_taken_as_resolved": "26%"}, "mean bond length": {"bar": "missed, with an error in a change of 2.7% among films, against a bar of 2% and 22% for predicting no change", "least_change_taken_as_resolved": "4%"}, "mean coordination number": {"bar": "missed, with an error in a change of 13% (15% among films), against a bar of 10% and 69% for predicting no change", "least_change_taken_as_resolved": "17%"}}}, "atoms_in_the_cell": {"Al": 2, "O": 66, "Si": 8, "Ta": 6, "Te": 16}, "density_g_per_cm3": 4.857, "youngs_modulus_gpa": 45.338, "mean_coordination": 4.25, "mean_bond_length_angstrom": 1.852, "formation_energy_ev_per_atom": -2.035, "static_dielectric_constant": 12.518, "refractive_index": 1.903, "tauc_gap_ev": 3.858, "bulk_modulus_gpa": 26.079, "shear_modulus_gpa": 18.731, "electronic_dielectric_constant": 3.473, "hse06_gap_between_levels_at_gamma_ev": 4.27, "failures": [], "structure_from_the_learned_potential": {"cubic_cell_side_angstrom": 11.39, "positions_angstrom": {"Al": [[6.75, 10.808, 5.066], [5.795, 2.34, 8.622]], "O": [[4.217, 2.208, 9.312], [3.474, 5.372, 4.666], [4.325, 4.915, 2.033], [7.814, 6.106, 9.698], [8.581, 5.418, 6.975], [5.092, 3.368, 0.084], [9.276, 1.098, 11.161], [8.847, 2.344, 4.795], [4.936, 9.769, 8.508], [9.791, 7.045, 0.872], [0.886, 10.262, 8.916], [3.836, 1.071, 5.568], [1.793, 7.251, 9.198], [6.479, 5.473, 0.407], [10.92, 5.828, 5.832], [6.262, 0.942, 4.416], [4.821, 10.039, 0.492], [6.098, 3.884, 7.811], [5.595, 7.566, 9.725], [10.87, 6.51, 3.223], [8.082, 10.509, 6.135], [5.762, 1.003, 7.462], [11.218, 8.582, 10.541], [3.134, 8.983, 2.591], [8.211, 0.15, 8.512], [0.105, 9.602, 4.272], [6.745, 4.069, 3.151], [11.3, 3.245, 0.501], [1.757, 7.588, 4.655], [6.488, 0.882, 1.004], [2.168, 10.006, 0.052], [10.075, 9.876, 7.849], [2.456, 3.212, 11.116], [10.382, 5.232, 10.488], [7.155, 2.109, 9.68], [5.576, 6.891, 3.457], [5.093, 7.572, 0.884], [1.778, 0.074, 3.651], [7.977, 7.308, 2.817], [10.744, 3.425, 3.423], [5.298, 10.152, 5.917], [7.498, 10.31, 11.198], [3.916, 1.102, 0.291], [7.058, 9.651, 3.741], [10.546, 0.593, 3.587], [8.74, 5.011, 4.497], [1.718, 1.802, 1.809], [7.638, 8.978, 8.346], [5.221, 3.309, 5.07], [1.041, 1.051, 10.777], [6.179, 5.558, 5.575], [8.45, 1.994, 2.141], [9.277, 3.448, 8.77], [2.765, 4.834, 8.804], [9.144, 4.584, 1.56], [0.746, 8.452, 6.896], [1.738, 5.517, 6.587], [0.051, 10.373, 1.757], [4.088, 1.943, 3.145], [10.348, 6.881, 8.398], [10.639, 1.017, 8.42], [4.037, 5.615, 10.814], [2.283, 7.213, 0.438], [0.648, 11.13, 6.423], [3.945, 7.159, 7.427], [8.944, 7.546, 5.26]], "Si": [[3.897, 2.491, 10.846], [4.907, 1.774, 4.573], [9.352, 6.016, 5.595], [11.287, 11.048, 7.843], [1.201, 2.33, 0.33], [8.457, 10.187, 7.651], [0.32, 10.88, 3.249], [4.96, 4.899, 0.55]], "Ta": [[8.546, 3.611, 3.09], [5.073, 5.127, 3.779], [0.244, 8.203, 8.769], [9.263, 5.398, 8.953], [8.961, 1.651, 9.376], [3.447, 8.66, 0.903]], "Te": [[0.396, 10.525, 11.069], [10.818, 5.187, 0.943], [6.723, 7.293, 11.292], [3.563, 5.337, 7.132], [4.292, 11.269, 7.087], [2.176, 5.785, 10.441], [7.003, 3.985, 6.16], [1.163, 5.82, 4.751], [10.703, 2.11, 4.745], [3.141, 0.573, 2.183], [7.021, 7.867, 4.431], [1.56, 9.399, 5.516], [5.826, 8.21, 7.928], [9.832, 7.901, 2.548], [8.304, 0.282, 1.264], [5.822, 11.216, 10.873]]}}, "structure_relaxed_by_dft": {"cubic_cell_side_angstrom": 11.512, "positions_angstrom": {"Al": [[6.767, 10.892, 5.137], [5.86, 2.343, 8.712]], "O": [[4.302, 2.269, 9.449], [3.628, 5.507, 4.763], [4.442, 4.991, 2.111], [7.836, 6.13, 9.743], [8.717, 5.396, 7.034], [5.12, 3.413, 0.152], [9.332, 1.118, 11.291], [9.033, 2.338, 4.788], [4.925, 9.844, 8.549], [9.924, 7.032, 0.923], [0.797, 10.333, 9.013], [3.902, 1.135, 5.68], [1.744, 7.314, 9.223], [6.505, 5.571, 0.394], [11.06, 5.828, 5.9], [6.323, 0.937, 4.514], [4.886, 10.183, 0.53], [6.18, 3.855, 7.843], [5.607, 7.613, 9.777], [11.058, 6.584, 3.301], [8.051, 10.546, 6.256], [5.783, 0.969, 7.597], [11.335, 8.631, 10.671], [3.081, 9.084, 2.504], [8.249, 0.205, 8.575], [0.142, 9.761, 4.298], [6.864, 4.112, 3.22], [11.434, 3.221, 0.468], [1.727, 7.729, 4.784], [6.539, 0.92, 1.025], [2.215, 10.095, 11.424], [10.068, 9.986, 7.981], [2.473, 3.201, 11.196], [10.405, 5.213, 10.609], [7.201, 2.118, 9.803], [5.785, 6.967, 3.492], [5.137, 7.685, 0.825], [1.856, 0.133, 3.701], [8.183, 7.449, 2.884], [10.885, 3.446, 3.381], [5.279, 10.298, 5.962], [7.537, 10.506, 11.336], [3.986, 1.132, 0.306], [7.128, 9.749, 3.815], [10.751, 0.621, 3.535], [8.906, 5.025, 4.523], [1.81, 1.87, 1.833], [7.626, 9.139, 8.54], [5.316, 3.338, 5.112], [1.075, 0.995, 10.971], [6.315, 5.577, 5.651], [8.503, 2.012, 2.158], [9.321, 3.457, 8.853], [2.94, 5.026, 8.883], [9.266, 4.569, 1.568], [0.568, 8.541, 6.958], [1.808, 5.667, 6.652], [0.254, 10.512, 1.751], [4.14, 1.945, 3.22], [10.392, 6.932, 8.543], [10.704, 0.994, 8.588], [4.043, 5.639, 11.004], [2.348, 7.342, 0.287], [0.51, 11.217, 6.525], [4.008, 7.298, 7.435], [9.088, 7.56, 5.346]], "Si": [[3.952, 2.533, 10.982], [4.974, 1.792, 4.646], [9.473, 6.021, 5.661], [11.296, 11.135, 7.969], [1.241, 2.327, 0.338], [8.454, 10.313, 7.786], [0.419, 11.018, 3.26], [5.001, 4.952, 0.595]], "Ta": [[8.66, 3.631, 3.124], [5.208, 5.223, 3.849], [0.176, 8.269, 8.89], [9.31, 5.423, 9.034], [9.018, 1.671, 9.491], [3.48, 8.796, 0.828]], "Te": [[0.432, 10.624, 11.196], [10.926, 5.142, 0.901], [6.729, 7.367, 11.347], [3.633, 5.484, 7.152], [4.315, 11.4, 7.156], [2.226, 5.885, 10.494], [7.073, 3.968, 6.205], [1.16, 5.954, 4.835], [10.887, 2.136, 4.691], [3.188, 0.617, 2.237], [7.197, 7.963, 4.482], [1.463, 9.516, 5.667], [5.87, 8.32, 8.006], [10.043, 7.941, 2.55], [8.361, 0.319, 1.258], [5.845, 11.39, 11.036]]}}, "run_times": ["melt and quench on the learned potential PET-MAD-S 1.6 (with VASP's single points, to correct its pressure), 6 runs (98 to 102 atoms): 6,123 to 10,176 s each on 4 vCPUs (AMD EPYC).", "r²SCAN+rVV10 relaxation in VASP, 6 runs (98 to 102 atoms): 331 to 1,507 s each on 16 vCPUs (AMD EPYC, Intel Xeon).", "r²SCAN response to a field in VASP, 4 runs (98 to 101 atoms): 1,233 to 1,684 s each on 16 vCPUs (AMD EPYC, Intel Xeon).", "r²SCAN+rVV10 force constants in VASP, 4 runs (98 to 101 atoms): 408 to 590 s each on 16 vCPUs (AMD EPYC, Intel Xeon).", "r²SCAN+rVV10 elastic constants in VASP, 6 runs (98 to 102 atoms): 682 to 1,332 s each on 16 vCPUs (AMD EPYC, Intel Xeon).", "HSE06 levels in VASP, 4 runs (98 to 101 atoms): 145 to 277 s each on 16 vCPUs (AMD EPYC, Intel Xeon).", "r²SCAN optical spectrum in VASP, 4 runs (98 to 101 atoms): 392 to 757 s each on 16 vCPUs (AMD EPYC, Intel Xeon)."]}